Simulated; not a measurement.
{"formula": "SrMnRuAs2", "space_group": "I-4m2", "property": "magnetic moments under pressure", "method": {"name": "r²SCAN, from cells of slightly less and more volume with the shape and atoms relaxed, at 0 K", "program": "dft", "known_error": "In our tests of r²SCAN on three strongly magnetic metals, the net moment's fall with pressure was within 12% of the measured one in two of them, but three times too small in YFe₂, and in 29 crystals whose d ln m/d ln V was 1 or more, another meta-GGA found no magnetic order in half, and typically differed by a factor of two in the rest."}, "notes": ["The remaining notes are on the crystal's structure and ground state.", "r²SCAN can give a metal moments that are too large, or that the real one lacks, and can choose the wrong order."], "caution": "The crystal's structure or ground state is in some doubt; see the notes after the results.", "structure": {"cell": {"a": 4.011, "c": 12.456}, "sites": [["Sr", "2a", 0, 0, 0], ["Mn", "2c", 0, 0.5, 0.25], ["Ru", "2d", 0, 0.5, 0.75], ["As", "4e", 0, 0, 0.3653]], "relaxed_in": "r²SCAN", "starting_structure": "a calculated one from the Open Quantum Materials Database"}, "values": {"log_moment_slope_with_log_volume": 0.54, "hydrostatic_bulk_modulus_GPa": 71.7}, "ground_state": {"method": "r²SCAN", "program": "dft", "energy_above_hull_meV_per_atom": 104, "magnetic_order": "antiferromagnetic"}, "notes_on_the_results": {"notes": ["With 2% less and more volume (steps of 0.02 in ln V), and the shape and atoms relaxed, in the same magnetic order, the pressure changes by +1.50 and −1.37 GPa, which is a bulk modulus of 71.7 GPa. Each 1% of volume changes a by 0.22% and c by 0.55%.", "The integral of the spin density's size, which is 0.87 μB per atom, changes by −1.09% when squeezed and by +1.05% when stretched, so d ln m/d ln V is 0.54.", "The remaining notes are on the crystal's structure and ground state.", "In its magnetic order, a distortion strains the crystal by up to 0.4% and shifts atoms by up to 0.02 Å, which is averaged out in the structure that is given."]}, "run_times": {"this_property": ["r²SCAN relaxation in a fixed cell, 7 runs (10 atoms, 525 k-points, spin-polarised): from 38 s (1 step) to 93 s (4 steps) on 16 vCPUs (AMD EPYC), summing to 7.1 min."]}}